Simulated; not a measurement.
{"formula": "Sc2(CN2)3", "space_group": "C2/m", "property": "band gap", "method": {"name": "HSE06, without phonons or spin–orbit coupling, but for the values that name the coupling", "program": "dft", "known_error": "In our tests on 150 semiconductors to which it gave 1 to 4 eV, HSE06 missed the measured gap by 0.3 eV on average, and was up to about 1 eV too narrow in ionic ones."}, "notes": ["HSE06's band edges were sought on its k-mesh, at points where the ground state's bands lie at or near their edges, and where its own levels pointed to a narrower gap. So a place that symmetry doesn't fix is usually taken from those bands, and is only rough.", "Coordinates of k are in the reciprocal axes of the conventional cell."], "structure": {"cell": {"a": 13.624, "b": 3.507, "c": 5.061, "beta": 95.84}, "sites": [["Sc", "4i", 0.1331, 0, 0.5651], ["C", "2a", 0, 0, 0], ["C", "4i", 0.3287, 0, 0.9074], ["N", "4i", 0.0131, 0, 0.2424], ["N", "4i", 0.3087, 0, 0.6628], ["N", "4i", 0.3449, 0, 0.1455]], "relaxed_in": "r²SCAN", "starting_structure": "a calculated one from the Alexandria database"}, "values": {"band_gap_eV": 2.9, "gap_type": "indirect", "valence_top_at": "zone-boundary point k = (1, 0, 0)", "conduction_bottom_at": "zone-boundary point k = (0.5, 0.5, 0)", "least_direct_gap_eV": 3.31, "least_direct_gap_at": "near k = (1, 0.4, 0)", "band_gap_with_spin_orbit_eV": 2.9}, "ground_state": {"method": "r²SCAN", "program": "dft", "energy_above_hull_meV_per_atom": 66, "band_gap_eV": 2.06, "magnetic_order": "none"}, "notes_on_the_results": {"notes": ["Spin–orbit coupling doesn't change the gap in r²SCAN on this structure, and so is taken not to change HSE06's.", "The remaining notes are on the crystal's structure and ground state.", "The crystal lies 66 meV per atom above another structure of this formula, one from the Materials Project in space group R-3c."]}, "run_times": {"this_property": ["HSE06 single point with band energies (11 atoms, 100 k-points, bands at 5 k-points): 15 s on 16 vCPUs (AMD EPYC).", "r²SCAN+SOC single point with band energies (11 atoms, 80 k-points, with a search for the band edges over many further k-points): 7 s on 16 vCPUs (AMD EPYC).", "Together these used 5.9 vCPU-minutes.", "Of these, the runs added for a study of the band edges with spin–orbit coupling (methods run: r²SCAN+SOC) used 1.9 vCPU-minutes.", "A calculation may also rest on runs that weren't added for it."]}}